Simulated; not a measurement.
{"formula": "Cs2KMgF6", "space_group": "Fm-3m", "property": "relaxed structure and formation energy", "method": {"name": "r²SCAN", "program": "dft", "known_error": "On oxides and halides in our tests, it missed measured formation enthalpies by 0.07 eV per atom and volumes by 1% on average. Its competing phases and elements may have used any of our builds. Put on one zero, their energies agreed within 0.13 meV per atom in nine of ten, but about one magnetic run in fifty ended in another state."}, "notes": ["A learned potential took the relaxation's first steps, and DFT finished it. No distortion of lower symmetry was looked for, except any that an order of spins or orbitals brings, so the crystal may be unstable against one.", "The hull is built from a list of measured and predicted phases of these elements, in the same method. Most of those were relaxed by a learned potential and then loosely by DFT, which in a few left the potential's cell as it was.", "The formation energy is relative to bcc Cs, bcc K, hcp Mg and F₂ molecules.", "Our list of phases has no other structure of this formula, so none was compared.", "Its gap is called direct or indirect in the zone of the magnetic cell, which is twice as large as the crystal's primitive cell and folds its bands.", "By the formula's charges, its anions' p bands have holes, which r²SCAN tends to spread too far. A real crystal would probably trap those, on single anions or between two, and so have a wider gap.", "r²SCAN can choose the wrong magnetic order, or give one to a crystal that really has none."], "caution": "Some of these results are doubtful; see the notes after them.", "structure": {"cell": {"a": 9.078}, "sites": [["Cs", "8c", 0.25, 0.25, 0.25], ["K", "4a", 0, 0, 0], ["Mg", "4b", 0.5, 0.5, 0.5], ["F", "24e", 0.2825, 0, 0]], "relaxed_in": "r²SCAN", "before_relaxation": {"source": "a calculated one from the Alexandria database", "space_group": "Fm-3m", "cell": {"a": 9.248}, "sites": [["Cs", "8c", 0.25, 0.25, 0.25], ["K", "4a", 0, 0, 0], ["Mg", "4b", 0.5, 0.5, 0.5], ["F", "24e", 0.2828, 0, 0]]}}, "values": {"formation_energy_eV_per_atom": -2.925, "energy_above_hull_meV_per_atom": 50, "cohesive_energy_eV_per_atom": 3.84, "band_gap_eV": 0.05, "gap_is_direct": false, "least_direct_gap_eV": 0.11, "density_g_per_cm3": 3.94, "volume_Å3_per_atom": 18.7, "magnetic_order": "antiferromagnetic", "kind_of_order_is_decided_in_this_method": false, "net_moment_μB_per_formula_unit": 0.0, "dimensions_of_bonding": 3, "is_polar": false, "nearest_neighbours_Å": {"Mg–F": 1.97, "K–F": 2.56, "Cs–F": 3.22}, "neighbours": {"Cs": "12 F at 3.22 Å [CsF₁₂ cuboctahedron]", "K": "6 F at 2.56 Å [KF₆ octahedron]", "Mg": "6 F at 1.97 Å [MgF₆ octahedron]", "F": "1 Mg at 1.97 Å, 1 K at 2.56 Å and 4 Cs at 3.22 Å"}, "shortest_distances_of_other_pairs_Å": {"Cs–K": 3.93, "Cs–Mg": 3.93}, "lowest_mixture_of_other_formulas": [{"formula": "KMgF3", "space_group": "Pm-3m", "share_of_atoms": 0.5, "formation_energy_eV_per_atom": -3.577, "structure_is_from": "the Materials Project"}, {"formula": "CsF2", "space_group": "I4/mmm", "share_of_atoms": 0.3, "formation_energy_eV_per_atom": -2.049, "structure_is_from": "Alexandria"}, {"formula": "CsF", "space_group": "Fm-3m", "share_of_atoms": 0.2, "formation_energy_eV_per_atom": -2.856, "structure_is_from": "the Materials Project"}], "energy_above_that_mixture_meV_per_atom": 50}, "notes_on_the_results": {"notes": ["The magnetic order is undecided, since the lowest states are too close to rank with confidence."]}, "run_times": {"relaxation_and_ground_state": ["The learned potential PET-MAD, first guess at the structure, which DFT may not use (10 atoms): 27 s on 4 vCPUs (Intel Xeon).", "r²SCAN single point, 15 runs: from 5 s (10 atoms, 4×4×4 k-mesh, spin-polarised) to 33 s (10 atoms, 5×5×5 k-mesh, spin-polarised, light settings) on 4 vCPUs (Intel Xeon), summing to 3.8 min.", "r²SCAN single point (20 atoms, 256 k-points, spin-polarised): 13 s on 16 vCPUs (Intel Xeon).", "r²SCAN relaxation (10 atoms, 6×6×6 k-mesh, spin-polarised, 5 steps): 6 s on 16 vCPUs (Intel Xeon).", "r²SCAN single point with band energies, 2 runs (20 atoms, 256 k-points, spin-polarised): 17 s (bands at 22 k-points) and 29 s (bands at 69 k-points) on 16 vCPUs (Intel Xeon).", "Together these used 34 vCPU-minutes."]}}